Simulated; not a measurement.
{"title": "H₂O breaking the Si–Si back bond of (*Si)₃Si(CH₃), on Si(111), with one H on each top Si atom", "sort": "cleavage of a back bond", "process": "chemical etching, by neutral molecules or atoms in a vacuum, with no ions, light or solvent", "equation": "(*Si)₃Si(CH₃) + H₂O(g) → (*Si)₂Si(CH₃)(OH) + *SiH", "notation": "A star marks an atom that is bound to the rest of the solid, a dot a dangling bond, and (g) one molecule or atom in the gas.", "surface": "Si(111), with one H on each top Si atom. On the reacting Si atom, CH₃ took the place of H.", "molecules": ["H₂O, water"], "series": [{"series": "A molecule breaks one of a surface atom's bonds (the proton's relay: none; the surface: Si(111), with one H on each top Si atom; the site: 1; the bond: to *Si (a back bond); the atom's end groups: (CH₃); the atom's bonds to the solid: 3)", "what_changes": "the etchant", "here": "H₂O"}, {"series": "A molecule breaks one of a surface atom's bonds (the etchant: H₂O; the proton's relay: none; the surface: Si(111), with one H on each top Si atom; the site: 1; the bond: to *Si (a back bond); the atom's bonds to the solid: 3)", "what_changes": "the atom's end groups", "here": "(CH₃)"}, {"series": "A molecule breaks one of a surface atom's bonds (the etchant: H₂O; the proton's relay: none; the atom's end groups: (CH₃); the atom's bonds to the solid: 3; the kind of bond: one to the solid)", "what_changes": "the surface and its site", "here": "Si(111), with one H on each top Si atom; site 1; (*Si)₃Si(CH₃); bond to *Si (a back bond)"}], "method": {"slab": "The slab was cut from the bulk crystal, with 3 bilayers and an H-capped back. The lowest bilayer and its H are held. For this record DFT relaxed all but the 27 held atoms of the slab's 75 (Si₅₄CH₂₀), in a periodic cell of 11.53 by 11.53 Å at 120° (1.15 nm²) that is 25 Å high. The cell's sides and the held atoms' places were set beforehand, with our DFT code, another plane-wave PAW code.", "dft": "Plane-wave PAW DFT in VASP 6.6.1, with a cutoff of 500 eV, a 2×2 mesh of k-points shifted from Γ by 0.5 and 0.5 of a step, Gaussian smearing of 0.01 eV and a dipole correction. Each gas is one molecule in a box, at the same cutoff. The PAW datasets are VASP's C_GW_new, H_GW, O_GW_new and Si, whose projectors are applied in real space on slabs. Structures were converged on r²SCAN+rVV10's own forces, to 0.03 eV/Å unless a doubt says otherwise, by our optimiser, in which a learned potential only chooses the next point. Each energy is then a single point from a fresh start, with its total moment held at a whole number. Where a closed shell on a slab had orbitals that polarise easily, or a narrow gap, a start with opposed moments was tried too, and a triplet if that won, if the gap was narrow or, in r²SCAN+rVV10, if one atom had filled and empty levels close together. A molecule with a small gap was tried at other total moments. Other methods began from r²SCAN+rVV10's moments, and on a slab kept an open shell's total. The lowest state is given, and that search can miss a lower one. The values in HSE06-D3(BJ), rev-vdW-DF2 and RPBE are such single points on r²SCAN+rVV10's structures, and not those methods' own minima or saddles. RPBE has no dispersion term, so can put a state that dispersion binds, as it does a large adsorbed molecule, far too high. Short launches in RPBE start each run, seed its spins, and print the charges of r²SCAN+rVV10's orbitals, which they then hold still. Their energies and forces, of which VASP can warn, aren't used. HSE06's exact exchange is on VASP's coarser grid (PRECFOCK = Fast), which by an estimate puts about 1% of such cases off by 0.02 to 0.05 eV, or over 10% of a small value.", "search": "Paths were searched with the potential PET-MAD (PET-MAD-S 1.6, learned from r²SCAN without spin), with D3(BJ) added. From 3 choices of reacting atoms it relaxed 104 poses with the bonds half made, tried to climb from 10 of them to saddles, and drove the bonds from 10 other starts, and found 20 paths, repeats included. 2 of the lowest paths were then tried in DFT. The record gives one that runs downhill from the gas if there is one, and otherwise the lowest, preferring those without side reactions. Each saddle has a negative curvature in DFT, and was followed down on both sides. A lower path, or another reaction altogether, may exist. Any barrier between the gas and the path's start wasn't searched for in DFT. Beside those counts, a second search from 31 new starts, with another learned potential, offered DFT one further path. The lowest product was also sought by a second search, from new starts.", "clusters": "A value “on a cluster” is the slab's in HSE06-D3(BJ), plus the named method's less HSE06-D3(BJ)'s on CH20OSi7, which is cut from each structure around the reacting atoms, with H on its 13 cut bonds. A gas is its own cluster. Those runs are PySCF's, all-electron and scalar-relativistic (X2C), with density fitting and no counterpoise correction. The functionals are in x2c-TZVPPall with added diffuse functions, and the VV10 and rVV10 terms are evaluated on densities that were converged without them. CCSD(T) is on restricted Hartree–Fock orbitals in x2c-TZVPPall, with a frozen core, and without the empty natural orbitals that MP2 and HSE06 hardly fill. MP2 adds those orbitals and the step to x2c-QZVPPall with diffuse functions, without extrapolating. Whatever the cluster leaves out, such as most of a molecule's binding by dispersion, stays the hybrid's. As a test of the cut, the change from r²SCAN+rVV10 to HSE06-D3(BJ) in the barrier differs by 0.01 eV between cluster and slab, or 0% of that value. In six steps of deposition, ωB97M-V's values on a cluster lay a mean 0.07 eV (6%) from its values on the whole slab in our DFT code, mostly binding more, and 0.19 eV (25%) for one adsorption.", "zero_point_terms": "They are harmonic, from the vibrations of 16 atoms at and around the reacting bonds, with all the others held. DFT's are from central differences of 0.03 Å, which soften the turning of an X–H, so that a free H₂'s or HF's reads up to about 200i cm⁻¹. "}, "known_errors": ["Where 17 saddles from the same search were set against experiments, mostly for small molecules on silicon and metals, r²SCAN+rVV10's energy from the gas was off by 0.38 eV on average (70% of their mean size), and too low in 16. Against seven measured activation energies of eliminations from silanes, halodisilanes and germanes in the gas, r²SCAN+rVV10 with zero-point terms was off by 0.18 eV on average (8%), and missed our mark on the changes between like reactions (0.28 eV off, or about 100% of their mean size). On those molecules ωB97M-V (7%) and CCSD(T) (5%) met our marks. The highest step of one atom's removal didn't predict the measured activation energies of eight whole etches of Si and SiO₂, and missed our mark. Three of those, all by halogens or their atoms, had a stage for which no path to a stable product was found, and the other five were off by 0.8 eV on average (about 80%). These checks, and any counts of repeated searches, are from calculations in our DFT code, another code. The quickest 26 of 28 steps that were searched afresh in both codes had the same sort of outcome, though in one a search found only a part of the path. Their r²SCAN+rVV10 barriers and other energies differed by a mean 0.018 eV (under 2%), and by at most 0.05 eV but for two reaction energies (0.13 and 0.28 eV), whose searches probably found different products. The other 2 weren't compared.", "In a random 44 steps with a whole barrier, a harder search from another seed moved that by a mean 0.04 eV (3%), and lowered no highest saddle by over 0.05 eV, but in two it found only a barrier 0.3 or 0.5 eV (5 or 48%) higher. Of eight with a partial or stray path, it lowered one by 1.05 eV (75% of those barriers' mean). Of 11 with no barrier, it gave a saddle in one. ", "Energies are electronic ones, extrapolated to no smearing, with no zero-point, thermal or entropy terms and no spin–orbit coupling. They hold for this slab and coverage, and the slab's size wasn't varied for this case."], "reacting_bonds": {"mechanism_searched": "The reacting Si atom gains OH, and the Si atom from which it parts gains H.", "site_and_mechanism": "directly", "bonds_to_form": ["Si46–O76", "Si37–H77"], "bonds_to_break": ["O76–H77", "Si46–Si37"]}, "outcome": "One saddle was found on the path.", "values": [{"quantity": "barrier", "definition": "The energy of the saddle less that of the path's start.", "eV": {"r²SCAN+rVV10": 2.05, "CCSD(T) on a cluster": 2.31, "HSE06-D3(BJ)": 2.17, "rev-vdW-DF2": 2.02, "RPBE": 2.4, "ωB97M-V on a cluster": 2.16}, "agreement": "The slab's 3 methods with dispersion span 0.15 eV, or 7% of r²SCAN+rVV10's value.", "zero_point_term_to_add_eV": {"r²SCAN+rVV10": -0.02}}, {"quantity": "saddle's energy from the gas", "definition": "The energy of the saddle less that of the reactants apart. It's negative where the saddle lies below the gas's level.", "eV": {"r²SCAN+rVV10": 1.92, "CCSD(T) on a cluster": 2.21, "HSE06-D3(BJ)": 2.04, "rev-vdW-DF2": 1.9, "RPBE": 2.43, "ωB97M-V on a cluster": 2.05}, "agreement": "The slab's 3 methods with dispersion agree on the sign, and span 0.14 eV, or 7% of r²SCAN+rVV10's value. RPBE, without dispersion, has the same sign as r²SCAN+rVV10.", "zero_point_term_to_add_eV": {"r²SCAN+rVV10": 0.0}}, {"quantity": "reverse barrier", "definition": "The energy of the saddle less that of the path's end.", "eV": {"r²SCAN+rVV10": 1.68, "CCSD(T) on a cluster": 1.89, "HSE06-D3(BJ)": 1.63, "rev-vdW-DF2": 1.59, "RPBE": 1.57, "ωB97M-V on a cluster": 1.86}, "agreement": "The slab's 3 methods with dispersion span 0.09 eV, or 5% of r²SCAN+rVV10's value.", "zero_point_term_to_add_eV": {"r²SCAN+rVV10": -0.03}}, {"quantity": "adsorption energy", "definition": "The energy of the path's start less that of the reactants apart. It's negative where the gas binds, before it reacts. Only places near the reacting sites were searched.", "eV": {"r²SCAN+rVV10": -0.13, "CCSD(T) on a cluster": -0.11, "HSE06-D3(BJ)": -0.13, "rev-vdW-DF2": -0.13, "RPBE": 0.03, "ωB97M-V on a cluster": -0.11}, "agreement": "The slab's 3 methods with dispersion agree on the sign, and span 0.00 eV, or 0% of r²SCAN+rVV10's value.", "zero_point_term_to_add_eV": {"r²SCAN+rVV10": 0.02}}, {"quantity": "reaction energy", "definition": "The energy of the path's end less that of the reactants apart. It's negative where the step releases energy. The product is the minimum in which this path ends, and may not be the lowest.", "eV": {"r²SCAN+rVV10": 0.24, "CCSD(T) on a cluster": 0.32, "HSE06-D3(BJ)": 0.41, "rev-vdW-DF2": 0.3, "RPBE": 0.86, "ωB97M-V on a cluster": 0.19}, "agreement": "The slab's 3 methods with dispersion agree on the sign, and span 0.17 eV, or 71% of r²SCAN+rVV10's value. RPBE, without dispersion, has the same sign as r²SCAN+rVV10.", "zero_point_term_to_add_eV": {"r²SCAN+rVV10": 0.03}}], "rate_constants": {"about": "log₁₀ of rates in s⁻¹ over one saddle at one site, by harmonic transition-state theory. Each takes its method's energies, and r²SCAN+rVV10's quantum vibrations of the atoms that the zero-point terms cover, with those under 50 cm⁻¹ raised to that. The spread is that of the methods with dispersion. It isn't the whole error, since tunnelling, other paths, anharmonic motion and the other atoms' entropy are left out. None is given where a barrier is too low for the theory, or from a molecule that the method binds by under 3kT. They haven't been checked against measurements, and aren't rates of growth or etching.", "tables": [{"of": "From the gas over the saddle. It's for a free site and an ideal gas at 1 Torr, and holds while adsorbed molecules mostly desorb again. None is given where they would mostly fill the site.", "rates": [{"celsius": 25, "log10_per_second": {"r²SCAN+rVV10": -30.2, "CCSD(T) on a cluster": -34.9, "HSE06-D3(BJ)": -32.1, "rev-vdW-DF2": -29.7, "RPBE": -38.8, "ωB97M-V on a cluster": -32.3}, "spread_in_decades": 5.2}, {"celsius": 250, "log10_per_second": {"r²SCAN+rVV10": -16.4, "CCSD(T) on a cluster": -19.1, "HSE06-D3(BJ)": -17.5, "rev-vdW-DF2": -16.2, "RPBE": -21.3, "ωB97M-V on a cluster": -17.6}, "spread_in_decades": 2.9}, {"celsius": 600, "log10_per_second": {"r²SCAN+rVV10": -8.9, "CCSD(T) on a cluster": -10.6, "HSE06-D3(BJ)": -9.6, "rev-vdW-DF2": -8.8, "RPBE": -11.9, "ωB97M-V on a cluster": -9.7}, "spread_in_decades": 1.8}]}, {"of": "From the path's start over the saddle. The molecule can desorb instead, so this doesn't rank gases by how readily they react.", "rates": [{"celsius": 25, "log10_per_second": {"r²SCAN+rVV10": -24.4, "CCSD(T) on a cluster": -28.8, "HSE06-D3(BJ)": -26.3, "rev-vdW-DF2": -23.9, "RPBE": null, "ωB97M-V on a cluster": -26.3}, "spread_in_decades": 4.9}]}, {"of": "Backwards from the path's end over the saddle.", "rates": [{"celsius": 25, "log10_per_second": {"r²SCAN+rVV10": -15.2, "CCSD(T) on a cluster": -18.7, "HSE06-D3(BJ)": -14.3, "rev-vdW-DF2": -13.8, "RPBE": -13.4, "ωB97M-V on a cluster": -18.2}, "spread_in_decades": 4.9}, {"celsius": 250, "log10_per_second": {"r²SCAN+rVV10": -3.1, "CCSD(T) on a cluster": -5.1, "HSE06-D3(BJ)": -2.6, "rev-vdW-DF2": -2.3, "RPBE": -2.0, "ωB97M-V on a cluster": -4.8}, "spread_in_decades": 2.8}, {"celsius": 600, "log10_per_second": {"r²SCAN+rVV10": 3.4, "CCSD(T) on a cluster": 2.2, "HSE06-D3(BJ)": 3.7, "rev-vdW-DF2": 3.9, "RPBE": 4.0, "ωB97M-V on a cluster": 2.3}, "spread_in_decades": 1.7}]}]}, "notes": ["A separate search over sites and conformers found no product of this equation alone that lies more than 0.05 eV below this path's."], "states": {"about": "All of these are r²SCAN+rVV10's, unless a key names another method. An atom's number is its place in the cell, and a bonded neighbour is any atom within about 1.3 times the sum of the covalent radii, which at a saddle can be a mere contact. Energies count from the surface before the step, with any arriving gas far away. An imaginary wavenumber is from DFT's curvature along a direction that the optimiser's model gave, so its size is roughly a lower limit. Stiff vibrations are the harmonic ones above 1300 cm⁻¹, of the atoms around the reacting bonds alone. A slab's gap and edges are those of the whole thin slab at its k-points, surface states and underside included, so they aren't the material's own. Those points omit Γ, so they can overstate even the slab's gap, and serve only to compare states. Where a molecule has no bound empty level, its LUMO is a state of its box. The dipole is the whole cell's, and is positive where its positive end is on top. Bader's charges are left out where their basins were doubtful, and on a slab with covalent bonds between like atoms, where their signs can mislead. Hirshfeld's are on another scale, and are usually several times smaller. ", "in_order": [{"state": "the surface before the step", "is": "a minimum", "lengths_Å": {"Si46–Si37": 2.35}, "stiff_vibrations_per_cm": [1434, 1436, 2135, 2139, 3013, 3099, 3101], "bonded_neighbours_Å": {"Si37": "Si49 2.35, Si50 2.35, Si31 2.35, Si46 2.35", "Si46": "C72 1.89, Si43 2.35, Si45 2.35, Si37 2.35"}, "hirshfeld_charges_e": {"Si37": 0.0, "Si46": 0.11}, "gap_eV": {"r²SCAN+rVV10": 1.43, "HSE06-D3(BJ)": 1.85}, "band_edges_from_the_vacuum_eV": {"r²SCAN+rVV10": {"highest_filled": -4.89, "lowest_empty": -3.47}, "HSE06-D3(BJ)": {"highest_filled": -5.12, "lowest_empty": -3.27}}, "dipole_e_Å": 0.1}, {"state": "the arriving gas", "is": "a molecule of H₂O", "lengths_Å": {"O76–H77": 0.96}, "stiff_vibrations_per_cm": [1629, 3778, 3882], "bonded_neighbours_Å": {"O76": "H77 0.96, H78 0.96", "H77": "O76 0.96"}, "hirshfeld_charges_e": {"O76": -0.31, "H77": 0.15}, "homo_lumo_gap_eV": {"r²SCAN+rVV10": 7.19, "HSE06-D3(BJ)": 7.95}}, {"state": "the path's start", "is": "a minimum", "energy_eV": -0.13, "lengths_Å": {"Si46–O76": 4.66, "Si37–H77": 3.73, "O76–H77": 0.96, "Si46–Si37": 2.35}, "bonded_neighbours_Å": {"Si37": "Si50 2.35, Si49 2.35, Si46 2.35, Si31 2.35", "Si46": "C72 1.88, Si45 2.35, Si43 2.35, Si37 2.35", "O76": "H78 0.96, H77 0.96", "H77": "O76 0.96"}, "hirshfeld_charges_e": {"Si37": 0.0, "Si46": 0.11, "O76": -0.29, "H77": 0.12}, "gap_eV": {"r²SCAN+rVV10": 1.43, "HSE06-D3(BJ)": 1.85}, "dipole_e_Å": 0.14}, {"state": "the saddle", "is": "a saddle", "energy_eV": 1.92, "lengths_Å": {"Si46–O76": 1.84, "Si37–H77": 1.88, "O76–H77": 1.08, "Si46–Si37": 3.22}, "angles_deg": {"H77–O76–Si46": 94, "Si37–Si46–O76": 63, "O76–H77–Si37": 159, "Si46–Si37–H77": 41}, "imaginary_wavenumber_per_cm": 269, "bonded_neighbours_Å": {"Si37": "H77 1.88, Si31 2.30, Si50 2.33, Si49 2.34", "Si46": "O76 1.84, C72 1.90, Si45 2.34, Si43 2.35", "O76": "H78 0.97, H77 1.08, Si46 1.84", "H77": "O76 1.08, Si37 1.88"}, "hirshfeld_charges_e": {"Si37": -0.09, "Si46": 0.22, "O76": -0.14, "H77": 0.07}, "gap_eV": {"r²SCAN+rVV10": 1.13, "HSE06-D3(BJ)": 1.53}, "dipole_e_Å": 0.36}, {"state": "the path's end", "is": "a minimum", "energy_eV": 0.24, "lengths_Å": {"Si46–O76": 1.68, "Si37–H77": 1.49, "O76–H77": 2.3, "Si46–Si37": 3.34}, "bonded_neighbours_Å": {"Si37": "H77 1.49, Si31 2.30, Si49 2.32, Si50 2.32", "Si46": "O76 1.68, C72 1.89, Si45 2.38, Si43 2.38", "O76": "H78 0.96, Si46 1.68", "H77": "Si37 1.49"}, "hirshfeld_charges_e": {"Si37": 0.06, "Si46": 0.25, "O76": -0.27, "H77": -0.09}, "gap_eV": {"r²SCAN+rVV10": 1.49, "HSE06-D3(BJ)": 1.92}, "dipole_e_Å": 0.27}]}, "structures": {"about": "Positions in Å of the reacting groups and the atoms that hold them, with the vacuum along +z. The minima and saddles are r²SCAN+rVV10's. The slab is periodic in its plane, so two bonded atoms may be printed a cell apart.", "the path's start": "Si31 5.77 5.55 11.42; Si37 5.75 5.55 13.77; Si43 1.94 5.54 13.76; Si45 3.84 2.23 13.76; Si46 3.84 4.43 14.58; Si49 7.69 4.44 14.50; Si50 5.76 7.77 14.53; C72 3.83 4.40 16.46; O76 6.48 6.16 18.01; H77 6.96 5.75 17.29; H78 6.77 5.68 18.79", "the saddle": "Si31 5.77 5.55 11.36; Si37 5.67 5.50 13.66; Si43 1.89 5.53 13.87; Si45 3.79 2.18 13.85; Si46 3.20 4.05 15.13; Si49 7.65 4.50 14.42; Si50 5.78 7.69 14.44; C72 2.28 3.51 16.70; O76 4.51 4.74 16.22; H77 5.16 5.01 15.41; H78 4.93 4.09 16.81", "the path's end": "Si31 5.84 5.59 11.30; Si37 5.81 5.57 13.60; Si43 1.86 5.48 13.89; Si45 3.75 2.19 13.89; Si46 3.28 4.11 15.22; Si49 7.62 4.41 14.49; Si50 5.70 7.71 14.49; C72 2.35 3.57 16.77; O76 4.60 4.86 15.95; H77 4.53 4.81 13.65; H78 4.56 4.85 16.91"}, "run_times": ["relaxations with the learned potential PET-MAD and D3(BJ) (75 atoms): 59 s on 8 vCPUs (AMD EPYC).", "search for the step's paths with the learned potential PET-MAD and D3(BJ) (78 atoms): 845 s on 16 vCPUs (AMD EPYC).", "starts for a second search with the learned potential PET-MAD and D3(BJ) (78 atoms): 283 s on 8 vCPUs (AMD EPYC).", "searches for saddles and their ends with a learned potential, and not DFT (78 atoms): 27 s on one shared H100.", "single points on a second search's paths with the learned potential PET-MAD and D3(BJ) (78 atoms): 21 s on 4 vCPUs (Intel Xeon).", "search for the lowest product with the learned potential PET-MAD and D3(BJ) (78 atoms): 223 s on 16 vCPUs (AMD EPYC).", "first guesses at the step's saddles with the learned potential PET-MAD and D3(BJ) (78 atoms): 296 s on 16 vCPUs (AMD EPYC).", "relaxations with a learned potential, and not DFT (78 atoms): 28 s on one shared H100.", "checks of the proposed structures with the learned potential PET-MAD and D3(BJ) (78 atoms): 15 s on 8 vCPUs (Intel Xeon).", "single points of a molecule or a capped cluster in HSE06-D3(BJ), ωB97M-V, r²SCAN+rVV10, in a triple-zeta basis, in PySCF, 5 runs (3 to 29 atoms): 12 to 299 s each on 8 vCPUs (AMD EPYC).", "CCSD(T) of a molecule or a capped cluster in a triple-zeta basis, with MP2 in a quadruple-zeta one, in PySCF, 4 runs (26 to 29 atoms): 601 to 1,898 s each on 16 vCPUs (AMD EPYC).", "CCSD(T) of a molecule or a capped cluster in a triple-zeta basis, with MP2 in a quadruple-zeta one, in PySCF (3 atoms): 6 s on 8 vCPUs (AMD EPYC)."]}